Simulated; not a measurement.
{"material": "amorphous SiO₂/largely crystalline HfO₂ with an oxide layer of 75% Zr and 25% Na", "family": "dipole layers between amorphous silica and largely crystalline hafnia", "design": {"dopant": "Zr", "codopant": "Na", "share": 25}, "added_cations_1e14_per_cm2": {"Na": 1.81, "Zr": 5.44}, "method": "Learned potentials made this structure. NEP89 quenched the two films, and PET-MAD relaxed them, and then, with every mass set to 25 u, melted the middle of the stack at 5000 K, held it at 3200 K for 4.5 ps, cooled it to 1400 K in 9 ps and then to 100 K, and relaxed it. r²SCAN at 500 eV (PAW, Γ point, dipole correction) then relaxed it for up to 12 steps, towards 0.12 eV/Å. Atoms tagged 0 stayed where the potentials put them, and those tagged 2 moved as one body. The undoped stacks' and crystalline oxides' values were calculated beforehand in the DFT code, with the same PAW files. A threshold shift is the vacuum step of a blank, which is the same stack with a layer of HfO₂, less this stack's.", "check_against_measurements": "This method missed its check: for six elements, differences between mean shifts were 0.32 V off, where 0.25 was allowed and predicting no change gives 0.44. That supports a large change's direction, and not its size. The other quantities are unchecked. No measured shift was compared for Na. No measured shift was compared for Zr.", "limits": "There is no silicon channel, gate metal or fixed charge, and the layer was put at the interface by hand. The potentials have no explicit long-range electrostatics. PET-MAD's energies favour large dipoles more than r²SCAN's do, so it probably exaggerates differences between layers. The slab's free faces can set its gap. The melt's height is fixed by an assumed volume for each oxide, which the added thickness mostly repeats.", "note": "This is one small glass. Its step scatters from glass to glass by 0.6 to 1.2 V, depending on the layer, so only the mean of many is a prediction. A state's shares are as the DFT code divides it among the atoms, and another division would give other shares.", "zero_of_the_shifts": "The blank only adds HfO₂ to HfO₂, which should shift nothing, yet its vacuum step lies 0.26 ± 0.05 V from that of the stack with no layer, for an unknown cause. So the zero of these shifts is unsure by about that much, and those from the blank were mostly more negative than the measured ones.", "threshold_shift_of_all_cells_V": {"mean": -0.462, "standard_error": 0.076, "cells": 128, "mean_from_the_stack_with_no_layer": -0.198}, "r2SCAN": {"vacuum_step_hafnia_less_silica_eV": -0.642, "slab_gap_eV": 3.879, "highest_filled_state_shares": {"Si": 0.0, "O": 0.95, "Hf": 0.05, "Zr": 0.0, "Na": 0.0}, "lowest_empty_state_shares": {"Si": 0.01, "O": 0.39, "Hf": 0.16, "Zr": 0.42, "Na": 0.02}, "threshold_shift_V": -0.974, "largest_force_left_eV_per_angstrom": 1.005, "dopants": {"Na": {"effective_coordination_number": 3.78, "oxygen_bond_angstrom": 2.34, "share_of_its_oxygens_on_Si": 0.86, "share_of_its_oxygens_on_Hf": 0.57}, "Zr": {"effective_coordination_number": 5.04, "oxygen_bond_angstrom": 2.081, "share_of_its_oxygens_on_Si": 0.23, "share_of_its_oxygens_on_Hf": 0.85}}, "Si_O_Si_bridges": 44, "oxygens_on_one_Si": 9, "O_O_bonds": 0}, "structure_from_the_learned_potentials": {"cell_angstrom": [10.5, 10.5, 29.0], "elements": "Si O Si O O O O O O Si O O O O Si Si O Si O Si O O O O Si O Si Si O O Si O O Si Si Si O O O Si O Si O O O Si Si Si Si O O O O O O O O O O O Si Si O O Si O O Si O O O O Hf O O O O O O O O O O O Hf Hf Hf O Hf O O O O O Hf Hf O O Hf O Hf O O O Hf O O O O Hf Hf O O Hf O O O O Hf Hf O O Hf Hf O O Hf O O Hf O O O Hf Hf O O O Hf O Hf O Hf O Zr Na O Zr O O O Zr O Na O O Zr O Zr O Zr O O O O", "tags": "111010101100101011100001100001100000100110101101111001101110001000011100111121222112111212221112212122221211222122212111211211122111122112212222111111111111111111111", "positions_angstrom": [[4.808, 8.761, 12.262], [10.349, 0.835, 10.441], [1.257, 8.49, 10.903], [9.895, 1.526, 6.368], [5.943, 3.203, 12.927], [2.95, 8.216, 5.646], [3.55, 9.63, 12.794], [3.954, 6.67, 9.071], [0.83, 7.931, 14.396], [10.305, 0.526, 12.142], [7.539, 0.433, 5.6], [5.524, 9.154, 5.571], [1.407, 7.125, 11.789], [8.316, 4.594, 8.012], [7.27, 10.405, 11.587], [4.426, 3.384, 8.894], [2.614, 2.572, 13.312], [7.221, 4.651, 9.211], [1.434, 4.502, 12.0], [0.412, 2.685, 6.911], [1.203, 8.597, 7.557], [1.874, 0.763, 8.536], [1.94, 2.366, 6.495], [7.445, 6.115, 9.974], [8.36, 6.407, 11.329], [10.326, 4.081, 6.346], [7.068, 9.426, 6.041], [8.041, 10.284, 8.641], [0.317, 2.795, 8.54], [4.916, 8.516, 10.626], [1.546, 2.889, 12.148], [9.375, 7.399, 7.592], [2.1, 6.208, 7.14], [9.219, 7.242, 5.974], [4.06, 9.236, 6.301], [2.875, 1.327, 7.346], [0.178, 2.093, 12.549], [3.12, 4.274, 8.566], [8.546, 5.795, 5.649], [7.659, 6.191, 14.074], [6.246, 9.548, 12.512], [1.636, 7.568, 6.368], [8.729, 7.84, 12.011], [5.764, 4.244, 8.541], [7.316, 3.608, 10.49], [6.16, 2.843, 11.358], [8.265, 1.59, 6.477], [3.956, 8.289, 9.333], [0.846, 5.724, 11.14], [4.733, 3.103, 10.519], [7.588, 9.874, 10.109], [0.289, 7.352, 5.441], [3.415, 0.221, 6.302], [9.746, 5.592, 11.108], [2.528, 8.778, 9.952], [9.588, 9.929, 8.305], [6.532, 5.264, 14.776], [6.447, 1.266, 11.347], [8.695, 0.084, 12.359], [7.849, 1.303, 8.055], [10.303, 8.498, 8.355], [2.657, 5.803, 8.615], [1.413, 5.793, 9.629], [7.112, 9.356, 7.673], [8.732, 4.411, 6.468], [4.313, 8.902, 7.852], [8.168, 8.371, 5.44], [0.937, 1.656, 9.554], [0.899, 9.675, 11.972], [0.011, 8.182, 9.914], [4.19, 2.051, 7.991], [7.878, 3.098, 5.975], [9.635, 0.939, 15.71], [3.296, 0.534, 15.266], [1.71, 6.46, 17.521], [9.758, 0.784, 17.755], [0.76, 4.296, 23.559], [2.524, 1.03, 17.858], [4.262, 4.296, 23.559], [0.761, 9.545, 23.56], [9.513, 1.887, 21.55], [3.915, 5.979, 19.217], [7.931, 2.032, 15.351], [7.762, 9.544, 23.559], [2.005, 9.705, 14.36], [5.136, 7.313, 15.172], [2.403, 7.325, 19.316], [4.263, 9.545, 23.56], [2.653, 2.175, 19.485], [6.012, 9.862, 21.74], [6.01, 1.889, 21.55], [9.513, 9.862, 21.739], [0.798, 5.948, 19.88], [0.008, 0.015, 13.905], [0.657, 4.685, 18.24], [2.511, 8.394, 23.13], [4.258, 7.104, 23.497], [3.262, 8.248, 15.222], [9.513, 3.145, 23.132], [4.435, 3.205, 19.2], [4.262, 5.73, 22.029], [7.764, 4.295, 23.56], [7.764, 7.103, 23.5], [4.263, 1.855, 23.507], [9.439, 7.305, 19.471], [2.512, 4.614, 21.741], [2.434, 3.785, 17.489], [4.03, 5.94, 16.068], [9.513, 4.609, 21.737], [6.012, 3.144, 23.133], [9.513, 8.394, 23.131], [7.793, 0.754, 19.905], [0.762, 7.103, 23.504], [4.263, 0.483, 22.034], [2.506, 7.14, 21.546], [9.58, 6.088, 17.857], [0.763, 1.854, 23.505], [0.786, 0.742, 19.903], [7.862, 4.879, 18.175], [2.402, 2.928, 15.338], [2.514, 1.892, 21.552], [1.015, 9.888, 16.205], [9.391, 2.039, 19.38], [2.512, 3.146, 23.134], [5.601, 0.846, 17.646], [7.924, 5.905, 19.879], [6.029, 1.738, 19.418], [6.013, 4.612, 21.742], [6.013, 7.138, 21.548], [1.014, 10.133, 18.182], [2.981, 8.972, 18.278], [6.247, 4.034, 17.167], [9.483, 3.589, 17.868], [7.763, 0.48, 22.032], [0.762, 5.732, 22.03], [7.551, 3.177, 19.35], [0.626, 2.189, 15.631], [7.762, 1.853, 23.502], [0.764, 0.482, 22.033], [0.831, 3.22, 19.59], [7.764, 5.729, 22.03], [9.515, 7.137, 21.548], [6.012, 8.395, 23.13], [2.513, 9.866, 21.743], [4.321, 4.64, 17.736], [4.421, 1.23, 13.16], [1.799, 4.797, 14.949], [6.341, 3.265, 15.18], [6.962, 6.57, 17.118], [8.774, 9.432, 15.582], [8.332, 8.666, 18.602], [1.989, 6.612, 15.575], [4.216, 0.788, 19.982], [5.046, 5.34, 12.222], [7.141, 7.698, 14.531], [5.541, 8.878, 16.419], [9.412, 8.425, 13.893], [7.432, 5.743, 12.513], [7.493, 8.419, 16.875], [4.446, 3.017, 15.615], [4.06, 10.318, 17.033], [9.214, 6.384, 14.423], [4.83, 7.371, 13.131], [1.942, 2.336, 10.658], [0.62, 8.476, 19.277]]}, "structure_after_r2SCAN": {"cell_angstrom": [10.5, 10.5, 29.0], "elements": "Si O Si O O O O O O Si O O O O Si Si O Si O Si O O O O Si O Si Si O O Si O O Si Si Si O O O Si O Si O O O Si Si Si Si O O O O O O O O O O O Si Si O O Si O O Si O O O O Hf O O O O O O O O O O O Hf Hf Hf O Hf O O O O O Hf Hf O O Hf O Hf O O O Hf O O O O Hf Hf O O Hf O O O O Hf Hf O O Hf Hf O O Hf O O Hf O O O Hf Hf O O O Hf O Hf O Hf O Zr Na O Zr O O O Zr O Na O O Zr O Zr O Zr O O O O", "tags": "111010101100101011100001100001100000100110101101111001101110001000011100111121222112111212221112212122221211222122212111211211122111122112212222111111111111111111111", "positions_angstrom": [[4.846, 8.843, 12.148], [10.288, 0.893, 10.344], [1.277, 8.509, 10.837], [9.895, 1.526, 6.368], [5.93, 3.281, 12.924], [2.95, 8.216, 5.646], [3.615, 9.788, 12.591], [3.954, 6.67, 9.071], [0.937, 8.246, 14.066], [10.309, 0.638, 12.012], [7.539, 0.433, 5.6], [5.524, 9.154, 5.571], [1.405, 7.15, 11.747], [8.316, 4.594, 8.012], [7.28, 10.42, 11.579], [4.426, 3.384, 8.894], [2.518, 2.58, 13.27], [7.217, 4.629, 9.208], [1.462, 4.574, 11.976], [0.412, 2.685, 6.911], [1.203, 8.597, 7.557], [1.874, 0.763, 8.536], [1.94, 2.366, 6.495], [7.374, 6.072, 10.01], [8.301, 6.355, 11.348], [10.326, 4.081, 6.346], [7.068, 9.426, 6.041], [8.041, 10.284, 8.641], [0.317, 2.795, 8.54], [4.994, 8.578, 10.534], [1.48, 2.957, 12.107], [9.375, 7.399, 7.592], [2.1, 6.208, 7.14], [9.219, 7.242, 5.974], [4.06, 9.236, 6.301], [2.875, 1.327, 7.346], [0.035, 2.266, 12.358], [3.12, 4.274, 8.566], [8.546, 5.795, 5.649], [7.966, 6.046, 14.148], [6.301, 9.537, 12.508], [1.636, 7.568, 6.368], [8.61, 7.856, 11.856], [5.764, 4.244, 8.541], [7.351, 3.574, 10.463], [6.188, 2.885, 11.371], [8.265, 1.59, 6.477], [3.984, 8.284, 9.31], [0.815, 5.757, 11.1], [4.759, 3.069, 10.507], [7.545, 9.914, 10.091], [0.289, 7.352, 5.441], [3.415, 0.221, 6.302], [9.722, 5.597, 11.088], [2.561, 8.766, 9.918], [9.588, 9.929, 8.305], [7.561, 4.822, 15.164], [6.49, 1.308, 11.433], [8.735, 0.056, 12.284], [7.849, 1.303, 8.055], [10.303, 8.498, 8.355], [2.657, 5.803, 8.615], [1.392, 5.798, 9.597], [7.112, 9.356, 7.673], [8.732, 4.411, 6.468], [4.313, 8.902, 7.852], [8.168, 8.371, 5.44], [0.946, 1.676, 9.534], [0.908, 9.759, 11.778], [0.019, 8.149, 9.891], [4.19, 2.051, 7.991], [7.878, 3.098, 5.975], [9.702, 1.045, 15.376], [3.482, 0.776, 15.1], [1.686, 6.97, 16.994], [9.794, 1.078, 17.396], [0.8, 4.767, 22.956], [2.527, 1.625, 17.267], [4.301, 4.767, 22.956], [0.801, 10.016, 22.957], [9.553, 2.358, 20.947], [3.947, 6.473, 18.786], [7.923, 1.863, 14.96], [7.801, 10.015, 22.956], [2.138, 9.997, 14.183], [5.056, 7.677, 15.066], [2.397, 7.765, 18.786], [4.302, 10.016, 22.956], [2.627, 2.778, 18.938], [6.052, 10.333, 21.137], [6.05, 2.36, 20.947], [9.552, 10.332, 21.136], [0.752, 6.372, 19.228], [0.116, 0.203, 13.652], [0.639, 5.126, 17.501], [2.551, 8.865, 22.527], [4.298, 7.576, 22.894], [3.258, 8.536, 15.056], [9.552, 3.616, 22.529], [4.4, 3.766, 18.935], [4.302, 6.201, 21.426], [7.804, 4.766, 22.957], [7.804, 7.574, 22.897], [4.303, 2.326, 22.904], [9.495, 7.726, 18.912], [2.551, 5.085, 21.138], [2.526, 4.267, 17.247], [3.97, 6.127, 15.521], [9.552, 5.08, 21.134], [6.052, 3.615, 22.53], [9.552, 8.865, 22.528], [7.767, 1.297, 19.296], [0.802, 7.574, 22.901], [4.303, 0.954, 21.431], [2.546, 7.611, 20.943], [9.362, 6.691, 17.142], [0.802, 2.325, 22.902], [0.91, 1.303, 19.377], [7.835, 5.265, 17.631], [2.424, 2.975, 15.325], [2.553, 2.363, 20.948], [0.999, 10.209, 15.876], [9.441, 2.514, 18.837], [2.552, 3.617, 22.531], [5.85, 1.667, 16.865], [7.98, 6.366, 19.296], [6.133, 2.486, 18.776], [6.053, 5.083, 21.138], [6.052, 7.609, 20.945], [1.11, 10.561, 17.795], [3.017, 9.466, 17.933], [6.221, 4.048, 17.206], [9.452, 4.049, 17.259], [7.803, 0.951, 21.429], [0.801, 6.202, 21.427], [7.779, 3.758, 19.047], [0.552, 2.423, 15.333], [7.802, 2.324, 22.899], [0.803, 0.953, 21.43], [0.772, 3.74, 18.967], [7.804, 6.2, 21.427], [9.555, 7.608, 20.945], [6.052, 8.866, 22.527], [2.553, 10.337, 21.139], [4.455, 5.124, 17.348], [4.374, 1.416, 12.878], [1.552, 4.902, 15.1], [6.394, 3.072, 15.22], [6.342, 6.744, 16.868], [8.778, 9.486, 15.243], [8.286, 9.077, 18.194], [1.962, 6.791, 15.067], [4.375, 1.207, 19.104], [4.97, 5.308, 12.477], [7.15, 7.451, 14.544], [5.671, 9.329, 16.191], [9.505, 8.564, 13.592], [7.498, 5.656, 12.615], [7.527, 8.505, 16.544], [4.41, 3.474, 15.417], [4.312, 10.866, 16.97], [9.502, 6.584, 14.164], [4.8, 7.468, 13.02], [1.937, 2.351, 10.646], [0.64, 8.95, 18.869]]}, "run_times": ["melt and quench of 2 cells with the learned potential PET-MAD, 64 runs (165 atoms): 2,110 to 6,546 s each on 4 vCPUs (AMD EPYC, Intel Xeon).", "r²SCAN relaxation, 128 runs (165 atoms): 109 to 1,124 s each on 16 vCPUs (AMD EPYC, Intel Xeon).", "HSE06 single point, 4 runs (165 atoms): 453 to 757 s each on 16 vCPUs (AMD EPYC)."]}